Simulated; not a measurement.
{"material": "amorphous SiO₂/largely crystalline HfO₂ with an oxide layer of 75% Ce and 25% Al", "family": "dipole layers between amorphous silica and largely crystalline hafnia", "design": {"dopant": "Al", "codopant": "Ce", "share": 75}, "added_cations_1e14_per_cm2": {"Al": 1.81, "Ce": 5.44}, "method": "Learned potentials made this structure. NEP89 quenched the two films, and PET-MAD relaxed them, and then, with every mass set to 25 u, melted the middle of the stack at 5000 K, held it at 3200 K for 4.5 ps, cooled it to 1400 K in 9 ps and then to 100 K, and relaxed it. r²SCAN at 500 eV (PAW, Γ point, dipole correction) then relaxed it for up to 12 steps, towards 0.12 eV/Å. Atoms tagged 0 stayed where the potentials put them, and those tagged 2 moved as one body. The undoped stacks' and crystalline oxides' values were calculated beforehand in the DFT code, with the same PAW files. A threshold shift is the vacuum step of a blank, which is the same stack with a layer of HfO₂, less this stack's.", "check_against_measurements": "This method missed its check: for six elements, differences between mean shifts were 0.32 V off, where 0.25 was allowed and predicting no change gives 0.44. That supports a large change's direction, and not its size. The other quantities are unchecked. Measured with Al alone, in other stacks: +40 mV for each 10¹⁴/cm² (Suarez-Segovia et al., IEEE Electron Device Letters), and +0.12 V for 0.56 nm of its oxide (Zheng et al., IEEE Transactions on Electron Devices, 2022). No measured shift was compared for Ce.", "limits": "There is no silicon channel, gate metal or fixed charge, and the layer was put at the interface by hand. The potentials have no explicit long-range electrostatics. PET-MAD's energies favour large dipoles more than r²SCAN's do, so it probably exaggerates differences between layers. The slab's free faces can set its gap. The melt's height is fixed by an assumed volume for each oxide, which the added thickness mostly repeats.", "note": "This is one small glass. Its step scatters from glass to glass by 0.6 to 1.2 V, depending on the layer, so only the mean of many is a prediction. A state's shares are as the DFT code divides it among the atoms, and another division would give other shares.", "zero_of_the_shifts": "The blank only adds HfO₂ to HfO₂, which should shift nothing, yet its vacuum step lies 0.26 ± 0.05 V from that of the stack with no layer, for an unknown cause. So the zero of these shifts is unsure by about that much, and those from the blank were mostly more negative than the measured ones.", "threshold_shift_of_all_cells_V": {"mean": -0.369, "standard_error": 0.062, "cells": 121, "mean_from_the_stack_with_no_layer": -0.102}, "r2SCAN": {"vacuum_step_hafnia_less_silica_eV": -1.249, "slab_gap_eV": 1.539, "highest_filled_state_shares": {"O": 0.95, "Si": 0.0, "Hf": 0.05, "Ce": 0.0, "Al": 0.0}, "lowest_empty_state_shares": {"O": 0.04, "Si": 0.0, "Hf": 0.0, "Ce": 0.96, "Al": 0.0}, "threshold_shift_V": -0.169, "largest_force_left_eV_per_angstrom": 0.097, "dopants": {"Al": {"effective_coordination_number": 4.81, "oxygen_bond_angstrom": 1.836, "share_of_its_oxygens_on_Si": 0.5, "share_of_its_oxygens_on_Hf": 0.2}, "Ce": {"effective_coordination_number": 5.59, "oxygen_bond_angstrom": 2.261, "share_of_its_oxygens_on_Si": 0.31, "share_of_its_oxygens_on_Hf": 0.55}}, "Si_O_Si_bridges": 44, "oxygens_on_one_Si": 9, "O_O_bonds": 0}, "structure_from_the_learned_potentials": {"cell_angstrom": [10.5, 10.5, 29.0], "elements": "O O O O O O Si O O O O O Si Si O O Si O O Si O O Si Si O O O Si O Si Si O O O O O Si O O O Si O O Si Si Si O Si Si Si Si Si O O Si Si O O O O O Si O O Si O O O O O O O Hf O Hf Hf O Hf Hf Hf O Hf O O O O O O O Hf Hf O Hf Hf O O O O Hf O O O Hf O O O O Hf O O O O O Hf O O O Hf Hf Hf O Hf O O O Hf Hf O O O O O O O O O O Hf Hf O O O Hf O O Ce O Ce O O Al O O O O O Ce O Ce O O Ce O Al O Ce O", "tags": "11011101000011110100001111110101011001101010001011111001111110011000000121112121222212212121211121221121211211122111211112222122112212222121112211111111111111111111111", "positions_angstrom": [[6.996, 4.163, 14.168], [1.784, 5.433, 16.536], [5.738, 10.232, 6.233], [3.422, 6.011, 13.708], [2.218, 4.182, 12.197], [7.196, 0.999, 11.229], [6.43, 6.566, 7.462], [1.143, 6.992, 11.994], [1.25, 0.537, 7.347], [0.655, 1.933, 5.226], [3.642, 8.702, 6.672], [6.142, 5.999, 8.983], [6.158, 3.391, 13.007], [5.05, 6.708, 10.014], [10.054, 1.361, 9.044], [2.661, 0.008, 13.26], [0.728, 7.141, 7.863], [2.322, 1.891, 9.342], [9.621, 7.134, 5.316], [8.644, 1.46, 8.201], [10.139, 5.967, 7.62], [3.02, 0.403, 5.554], [3.624, 5.029, 12.431], [9.52, 8.926, 12.735], [6.172, 7.306, 13.41], [8.225, 9.797, 12.792], [9.852, 8.677, 11.158], [1.013, 3.817, 13.228], [0.461, 9.756, 5.121], [5.557, 8.367, 12.373], [0.999, 1.764, 8.383], [4.24, 5.732, 11.07], [2.16, 6.698, 7.21], [0.929, 7.339, 9.43], [5.119, 2.164, 9.759], [4.944, 6.432, 6.747], [1.363, 0.512, 5.73], [7.661, 2.43, 9.093], [9.353, 7.39, 13.387], [7.773, 0.113, 7.975], [3.824, 1.197, 9.498], [8.379, 9.39, 5.804], [6.72, 3.48, 11.466], [7.14, 9.61, 6.861], [4.124, 10.233, 6.611], [3.674, 7.267, 7.382], [6.064, 1.763, 13.431], [10.28, 2.947, 6.211], [0.814, 8.073, 10.833], [0.291, 6.578, 13.311], [3.041, 9.802, 11.846], [6.656, 2.268, 10.36], [8.316, 1.435, 14.004], [0.056, 8.493, 7.267], [9.87, 8.713, 5.814], [7.2, 0.58, 12.817], [3.929, 8.517, 12.303], [1.828, 9.311, 10.918], [4.627, 3.878, 12.943], [10.429, 5.022, 13.187], [0.17, 0.923, 15.275], [9.252, 5.818, 6.264], [8.962, 2.128, 6.749], [5.884, 7.836, 10.858], [9.81, 1.96, 14.416], [9.746, 4.379, 5.62], [3.961, 7.389, 8.978], [6.796, 8.162, 7.525], [7.65, 5.815, 6.669], [4.055, 0.388, 8.104], [0.745, 3.134, 7.526], [3.842, 0.292, 10.843], [5.198, 6.722, 22.349], [8.698, 4.247, 19.863], [5.29, 0.442, 18.471], [8.642, 5.724, 18.376], [5.198, 2.838, 23.822], [6.909, 8.328, 19.754], [3.448, 4.134, 23.452], [3.11, 6.833, 15.467], [1.698, 2.839, 23.825], [6.95, 9.385, 23.45], [10.448, 0.356, 22.064], [6.948, 2.885, 21.868], [6.865, 6.998, 18.138], [5.201, 8.091, 23.82], [5.198, 0.031, 23.874], [1.478, 9.214, 16.039], [3.446, 2.884, 21.867], [1.696, 5.735, 18.578], [3.448, 9.385, 23.45], [4.291, 8.426, 15.328], [6.946, 4.134, 23.452], [10.472, 3.043, 19.696], [7.006, 9.754, 18.311], [10.486, 7.013, 18.207], [3.448, 0.357, 22.06], [8.724, 9.486, 20.191], [8.696, 6.721, 22.35], [10.452, 8.135, 21.864], [1.673, 7.039, 20.222], [8.661, 1.745, 20.295], [10.449, 9.382, 23.451], [3.46, 4.507, 18.277], [3.45, 5.607, 22.063], [3.774, 1.911, 18.11], [5.256, 1.718, 20.181], [1.698, 6.721, 22.348], [1.626, 4.276, 19.962], [1.082, 6.979, 14.656], [10.33, 4.474, 17.994], [8.699, 8.09, 23.821], [8.698, 0.031, 23.879], [6.964, 3.174, 19.74], [10.195, 1.612, 18.297], [4.797, 5.865, 16.287], [10.449, 2.882, 21.87], [8.642, 0.389, 18.757], [10.432, 8.378, 19.742], [3.44, 3.062, 19.767], [1.744, 1.78, 20.124], [5.2, 1.471, 22.349], [3.45, 8.134, 21.865], [1.698, 5.28, 23.875], [5.198, 5.281, 23.877], [5.16, 5.749, 18.43], [1.698, 1.471, 22.352], [8.7, 2.84, 23.825], [5.179, 6.977, 20.136], [5.265, 4.276, 19.91], [8.695, 5.28, 23.878], [6.947, 5.607, 22.062], [5.862, 0.572, 16.369], [6.952, 8.135, 21.864], [1.698, 8.089, 23.819], [6.951, 0.359, 22.062], [1.699, 0.03, 23.877], [3.409, 8.474, 19.671], [10.447, 4.135, 23.454], [2.798, 0.943, 15.632], [3.346, 7.054, 18.2], [8.658, 6.953, 20.101], [8.7, 1.472, 22.353], [10.446, 5.607, 22.064], [7.13, 1.829, 18.196], [3.274, 3.317, 16.259], [0.12, 2.458, 13.065], [7.154, 2.735, 15.954], [5.185, 2.977, 15.671], [9.51, 3.182, 15.524], [0.449, 4.011, 16.319], [1.534, 3.72, 14.759], [8.787, 6.134, 16.305], [5.178, 9.499, 19.994], [10.029, 9.562, 17.953], [7.984, 8.519, 15.62], [1.656, 0.462, 17.778], [3.629, 9.826, 18.049], [10.021, 8.157, 16.053], [0.228, 9.47, 13.63], [1.618, 9.512, 19.624], [4.596, 10.485, 14.9], [1.506, 2.796, 17.174], [1.438, 10.386, 14.606], [5.9, 9.908, 12.928], [6.842, 6.793, 15.362], [6.942, 4.453, 17.909]]}, "structure_after_r2SCAN": {"cell_angstrom": [10.5, 10.5, 29.0], "elements": "O O O O O O Si O O O O O Si Si O O Si O O Si O O Si Si O O O Si O Si Si O O O O O Si O O O Si O O Si Si Si O Si Si Si Si Si O O Si Si O O O O O Si O O Si O O O O O O O Hf O Hf Hf O Hf Hf Hf O Hf O O O O O O O Hf Hf O Hf Hf O O O O Hf O O O Hf O O O O Hf O O O O O Hf O O O Hf Hf Hf O Hf O O O Hf Hf O O O O O O O O O O Hf Hf O O O Hf O O Ce O Ce O O Al O O O O O Ce O Ce O O Ce O Al O Ce O", "tags": "11011101000011110100001111110101011001101010001011111001111110011000000121112121222212212121211121221121211211122111211112222122112212222121112211111111111111111111111", "positions_angstrom": [[6.851, 4.229, 13.988], [1.626, 5.422, 16.244], [5.738, 10.232, 6.233], [3.244, 6.017, 13.609], [2.108, 4.256, 11.961], [7.045, 1.062, 11.062], [6.43, 6.566, 7.462], [1.142, 7.172, 11.934], [1.25, 0.537, 7.347], [0.655, 1.933, 5.226], [3.642, 8.702, 6.672], [6.142, 5.999, 8.983], [6.006, 3.436, 12.845], [5.059, 6.73, 9.981], [10.05, 1.361, 9.046], [2.542, 0.061, 13.052], [0.728, 7.141, 7.863], [2.315, 1.929, 9.324], [9.621, 7.134, 5.316], [8.644, 1.46, 8.201], [10.139, 5.967, 7.62], [3.02, 0.403, 5.554], [3.502, 5.077, 12.32], [9.41, 8.995, 12.484], [6.037, 7.318, 13.238], [8.096, 9.827, 12.511], [9.828, 8.764, 10.93], [0.866, 3.887, 12.942], [0.461, 9.756, 5.121], [5.474, 8.43, 12.237], [0.999, 1.764, 8.383], [4.24, 5.782, 11.04], [2.16, 6.698, 7.21], [0.962, 7.286, 9.416], [5.067, 2.302, 9.599], [4.944, 6.432, 6.747], [1.363, 0.512, 5.73], [7.661, 2.497, 9.015], [9.247, 7.465, 13.138], [7.773, 0.113, 7.975], [3.821, 1.272, 9.432], [8.379, 9.39, 5.804], [6.611, 3.566, 11.335], [7.14, 9.61, 6.861], [4.124, 10.233, 6.611], [3.674, 7.267, 7.382], [5.951, 1.816, 13.267], [10.28, 2.947, 6.211], [0.809, 8.172, 10.71], [0.188, 6.663, 13.129], [3.001, 9.872, 11.66], [6.588, 2.366, 10.216], [8.205, 1.446, 13.76], [0.056, 8.493, 7.267], [9.87, 8.713, 5.814], [7.088, 0.623, 12.632], [3.85, 8.573, 12.141], [1.816, 9.42, 10.681], [4.458, 3.876, 12.841], [10.318, 5.12, 12.911], [0.054, 1.018, 15.008], [9.252, 5.818, 6.264], [8.962, 2.128, 6.749], [5.875, 7.921, 10.746], [9.685, 2.027, 14.127], [9.746, 4.379, 5.62], [3.961, 7.389, 8.978], [6.796, 8.162, 7.525], [7.65, 5.815, 6.669], [4.055, 0.388, 8.104], [0.745, 3.134, 7.526], [3.89, 0.389, 10.786], [5.034, 6.762, 22.003], [8.536, 4.298, 19.54], [5.132, 0.488, 18.179], [8.495, 5.772, 18.069], [5.033, 2.878, 23.476], [6.744, 8.37, 19.426], [3.283, 4.174, 23.106], [2.96, 6.95, 15.349], [1.534, 2.879, 23.479], [6.784, 9.425, 23.104], [10.284, 0.395, 21.718], [6.783, 2.924, 21.522], [6.703, 7.032, 17.816], [5.036, 8.13, 23.474], [5.033, 0.071, 23.528], [1.406, 9.296, 15.762], [3.281, 2.924, 21.521], [1.514, 5.76, 18.266], [3.283, 9.425, 23.104], [4.237, 8.442, 15.111], [6.781, 4.174, 23.106], [10.306, 3.076, 19.358], [6.848, 9.792, 18.005], [10.321, 7.055, 17.882], [3.283, 0.396, 21.714], [8.57, 9.528, 19.872], [8.531, 6.761, 22.004], [10.287, 8.175, 21.518], [1.537, 7.084, 19.872], [8.504, 1.79, 19.954], [10.284, 9.422, 23.105], [3.294, 4.574, 17.994], [3.284, 5.647, 21.717], [3.637, 1.963, 17.787], [5.102, 1.764, 19.853], [1.533, 6.76, 22.002], [1.447, 4.31, 19.648], [0.901, 7.041, 14.522], [10.161, 4.511, 17.68], [8.534, 8.13, 23.475], [8.533, 0.071, 23.533], [6.814, 3.215, 19.43], [10.01, 1.663, 17.947], [4.644, 5.858, 16.024], [10.284, 2.922, 21.524], [8.485, 0.417, 18.442], [10.283, 8.428, 19.41], [3.271, 3.1, 19.433], [1.58, 1.807, 19.759], [5.034, 1.511, 22.004], [3.284, 8.174, 21.519], [1.533, 5.32, 23.529], [5.033, 5.32, 23.531], [5.007, 5.762, 18.125], [1.533, 1.511, 22.006], [8.535, 2.88, 23.479], [4.972, 7.025, 19.772], [5.12, 4.314, 19.59], [8.53, 5.32, 23.532], [6.782, 5.647, 21.716], [5.767, 0.613, 16.094], [6.787, 8.175, 21.518], [1.533, 8.129, 23.473], [6.786, 0.399, 21.716], [1.534, 0.07, 23.532], [3.248, 8.512, 19.312], [10.282, 4.174, 23.108], [2.644, 1.058, 15.359], [3.133, 7.128, 17.765], [8.495, 7.002, 19.764], [8.535, 1.512, 22.007], [10.281, 5.647, 21.718], [6.983, 1.873, 17.89], [3.138, 3.422, 15.938], [-0.05, 2.539, 12.756], [7.036, 2.779, 15.722], [5.066, 2.985, 15.48], [9.361, 3.248, 15.222], [0.31, 4.03, 16.032], [1.356, 3.725, 14.475], [8.613, 6.18, 16.003], [5.015, 9.539, 19.679], [9.868, 9.606, 17.628], [7.837, 8.59, 15.338], [1.517, 0.557, 17.466], [3.497, 9.879, 17.714], [9.852, 8.269, 15.761], [0.081, 9.554, 13.417], [1.465, 9.556, 19.274], [4.432, 10.536, 14.706], [1.372, 2.857, 16.927], [1.31, 10.467, 14.355], [5.806, 9.956, 12.816], [6.679, 6.809, 15.171], [6.791, 4.493, 17.569]]}, "run_times": ["melt and quench of 2 cells with the learned potential PET-MAD, 64 runs (167 atoms): 2,063 to 5,557 s each on 4 vCPUs (AMD EPYC, Intel Xeon).", "r²SCAN relaxation, 128 runs (167 atoms): 404 to 10,695 s each on 16 vCPUs (AMD EPYC, Intel Xeon).", "HSE06 single point, 3 runs (167 atoms): 471 to 1,102 s each on 16 vCPUs (AMD EPYC, Intel Xeon)."]}